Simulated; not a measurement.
{"formula": "BaFe2O(BO3)2", "space_group": "R32", "property": "magnetocrystalline anisotropy and orbital moments", "method": {"name": "r²SCAN with spin–orbit coupling, in the projected form, by second variation, without the spins' canting", "program": "dft", "known_error": "On insulators with first-row d³ or high-spin d⁵ ions in our tests, it missed the measured anisotropy by up to 0.35 meV per magnetic atom. On eight of those in the DFT code, second variation missed by up to 0.13 meV, which was half of that crystal's measured value, and gave the wrong sign for one with a tiny anisotropy. r²SCAN has no unique form for spins that can tilt. On 60 random magnets with small cells, in the DFT code but with older PAW data and coarser k-meshes, the spin–orbit part in its multicollinear form, which we trust less, differed from the projected form's by a median of 21%, and had the other sign for 6."}, "notes": ["These values belong to the calculated collinear order, which may well not be the real one, and another order would have others.", "The anisotropy is for 0 K, and includes the dipolar energy. We haven't tested the orbital moments against measurements.", "An element's sites are numbered as they come in the structure.", "The remaining notes are on the crystal's structure and ground state.", "In our tests on oxides, the gap in r²SCAN with a U missed measured ones by 0.5 eV on average, and was about as often too wide as too narrow.", "r²SCAN+U can choose the wrong magnetic order, or give one to a crystal that really has none."], "caution": "The crystal's structure or ground state is in some doubt; see the notes after the results.", "structure": {"cell": {"a": 5.148, "c": 25.485}, "sites": [["Ba", "3a", 0, 0, 0], ["Fe", "6c", 0, 0, 0.4303], ["B", "6c", 0, 0, 0.2658], ["O", "3b", 0, 0, 0.5], ["O", "18f", 0.0405, 0.4388, 0.9348]], "relaxed_in": "r²SCAN+U (U = 2.5 eV on Fe)", "starting_structure": "a calculated one from the Alexandria database"}, "values": {"anisotropy_constant_MJ_per_m3": -0.33, "anisotropy_energy_meV_per_magnetic_atom": -0.2, "easy_plane_at_right_angles_to": "[0.08 0.15 1]", "direction_is_clear_of_the_known_error": false, "orbital_moments_μB": {"spins along [0.08 0.15 1]": {"Fe": 0.013}, "spins along a": {"Fe": 0.015}}}, "ground_state": {"method": "r²SCAN+U", "program": "dft", "energy_above_hull_meV_per_atom": 61, "magnetic_order": "antiferromagnetic"}, "notes_on_the_results": {"notes": ["In the calculated order, spins are opposed in all of the Fe–Fe pairs at 3.55 Å and in 2/3 at 5.15 Å. The real crystal's pattern can be another.", "Spin–orbit coupling is added to the collinear state by second variation. In r²SCAN the spin moments within atomic spheres are Fe ±3.56, O2 ±0.10 μB. This calculation leaves out the U, so its moments and gap differ from the ground state's. Without spin–orbit coupling, and on a rough k-mesh, the gap is about 2.7 eV.", "The spins come out lying in the plane at right angles to [0.08 0.15 1]. Along [0.08 0.15 1] they cost 0.199 meV per magnetic atom more, so K = −0.327 MJ/m³. In our tests on insulators semilocal functionals have missed by as much as this K, so which direction is easiest is in some doubt. The order has less symmetry than the crystal, and this is for the domain whose spins are reversed by the shortest step along [110] and kept by that along a.", "In meV per magnetic atom, the energy along a less that along [0.08 0.15 1] is made of −0.155 from spin–orbit coupling in second variation and −0.045 from the dipolar fields between the atoms (without a sample's shape). Half the change in each element's spin–orbit energy is Ba −0.004, Fe −0.125, B +0.000, O −0.021. That splits what two elements cause together equally between them, and would add up to the first part if second order were exact.", "Orbital moments are means over a site's atoms, projected on orthogonalised (Löwdin) atomic orbitals, in second variation, and positive where parallel to the atom's spin.", "The dipolar part is summed over the spin density of the run without spin–orbit coupling. It leaves out each atom's field on itself, taking an atom to be all the points that lie nearest to it. With touching spheres as the atoms, it would be −0.062 meV per magnetic atom, in place of −0.045.", "In its projected form, r²SCAN sees the spin density only along the direction that is being tested, so a tilt of the spins away from that direction has no exchange field. Symmetry lets the spins cant when they lie along some of these directions. The projected form leaves out the energy of that canting, which can exceed the whole anisotropy, and reverse its sign. Second variation in the multicollinear form, which includes canting but can also give an ion a false anisotropy, above all one of spin ½, would make the whole energy along a less that along [0.08 0.15 1] −0.204 meV per magnetic atom, in place of −0.199.", "The finest k-mesh has 240 points, with a smearing of 0.05 eV. The directions are compared by their free energies at that smearing. The PAW data and the cutoff, of 594 eV, are the defaults of the DFT code.", "The remaining notes are on the crystal's structure and ground state.", "In its magnetic order, a distortion shifts atoms by up to 0.01 Å, which is averaged out in the structure that is given."]}, "run_times": {"this_property": ["r²SCAN single point (24 atoms, 30 k-points, spin-polarised): 46 s on 4 vCPUs (Intel Xeon).", "NumPy and SciPy, dipolar sum over the spin density: 28 s on 4 vCPUs (Intel Xeon).", "r²SCAN single point with force-theorem magnetic anisotropy, continued from the converged state, 3 runs (24 atoms, 30 k-points, spin-polarised): from 3.0 min to 14 min (240-point k-mesh for the non-self-consistent bands) on 4 vCPUs (Intel Xeon), summing to 27 min.", "Together these used 1.9 vCPU-hours."]}}